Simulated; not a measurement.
{"formula": "La2CeP3", "space_group": "P-3m1", "property": "magnetic ground state among collinear orders", "method": {"name": "r²SCAN+rVV10", "program": "dft", "known_error": "On compounds of Ce, Yb and the actinides in our tests, it told rightly whether a magnet has a net moment or is an antiferromagnet in 29 of 41, and gave moments to 30 of 43 that have no magnetic order. Its competing phases and elements may have used any of our builds. Put on one zero, their energies agreed within 0.13 meV per atom in nine of ten, but about one magnetic run in fifty ended in another state."}, "notes": ["The moments are spins alone, and a site's is that within a sphere whose radius is about 0.4 of its atom's shortest bond.", "The polarisation is averaged over about 0.1 eV.", "r²SCAN leaves the 4f electron of trivalent Ce at the Fermi level, which can make an insulator a metal. A partly filled 4f shell has several states in r²SCAN, and a calculation can end in one that is up to 0.1 eV per atom above the lowest.", "r²SCAN+rVV10 can give a metal moments that are too large, or that the real one lacks, and can choose the wrong order.", "The moment on Ce is the spin alone, without the orbital moment, which opposes the spin and is usually larger."], "caution": "Some of these results are doubtful; see the notes after them.", "values": {"magnetic_order": "ferromagnetic", "kind_of_order_is_decided_in_this_method": false, "net_moment_μB_per_formula_unit": 0.81, "magnetisation_T": 0.058, "site_moments_μB": {"Ce": 0.81}, "spin_polarisation_at_fermi_level_percent": 81, "list_of_orders": [{"order": "parallel spins", "energy_meV_per_magnetic_atom": 0}, {"order": "spins opposed in none of the Ce–Ce pairs at 4.24 Å, none at 7.34 Å and all at 10.39 Å", "energy_meV_per_magnetic_atom": 0.4}, {"order": "spins opposed in 2/3 of the Ce–Ce pairs at 4.24 Å, 1/3 at 7.34 Å and all at 10.39 Å", "energy_meV_per_magnetic_atom": 2.2}, {"order": "spins opposed in 2/3 of the Ce–Ce pairs at 4.24 Å, 2/3 at 7.34 Å and all at 10.39 Å", "energy_meV_per_magnetic_atom": 2.9}]}, "structure": {"cell": {"a": 4.237, "c": 10.385}, "sites": [["La", "2d", "1/3", "2/3", 0.3317], ["Ce", "1a", 0, 0, 0], ["P", "1b", 0, 0, 0.5], ["P", "2d", "1/3", "2/3", 0.8399]], "relaxed_in": "r²SCAN+rVV10", "starting_structure": "a calculated one from the Open Quantum Materials Database"}, "ground_state": {"method": "r²SCAN+rVV10", "program": "dft", "energy_above_hull_meV_per_atom": 0}, "notes_on_the_results": {"notes": ["By their coarse meshes of k-points, the list's energies can be several meV off.", "The magnetic order is undecided, since the lowest states are too close to rank with confidence. One of them has opposed spins and no net moment, and the values are for another.", "No state is clearly lower than this one, of those found from six collinear starts. The list's distances and energies, per Ce, are from rougher runs with fewer k-points, on the structure relaxed from parallel spins. With the full k-points, and relaxed only where that promised a gain, the best other state lies 0.2 meV per Ce lower. That is so slight that parallel spins are shown by convention. The list leaves out further states, from +3.0 up."]}}